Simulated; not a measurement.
{"formula": "Ca3PbH2", "space_group": "Cmcm", "property": "electric field gradients and quadrupole couplings", "method": {"name": "r²SCAN", "program": "dft", "known_error": "In our tests on 74 crystals, 83 quadrupole couplings of various elements lay typically 10% from the measured ones, and within 25% four times in five, though small ones can be far off."}, "notes": ["The gradients are for atoms at rest. Vzz is the tensor's principal value of largest size. A coupling is the size of eQVzz/h, for the isotope's tabulated quadrupole moment Q (Stone, IAEA, INDC(NDS)-0833, 2021). A site's number counts its element's sites in the structure's order.", "Spin–orbit coupling is left out, which can move the gradients at and beside Pb. In our tests it moved some heavy elements' by next to nothing, and Bi's in Bi₂Se₃ by over half.", "We haven't compared a gradient at Pb with measurement, so the known error doesn't cover it.", "Our tests had no ²H.", "The remaining notes are on the crystal's structure and ground state.", "The ground state's two gaps alone don't show whether spin–orbit coupling has inverted the bands.", "Without spin–orbit coupling, the gap in r²SCAN of a compound of Pb, Bi or Po can be far wider than the real one, as it is in PbTe and Bi₂Te₃.", "With spin–orbit coupling a gap in r²SCAN is usually too narrow, unless the bands are inverted, so it needn't be nearer the real one than the gap without."], "values": {"sites": {"Ca1": {"Vzz_1e21_V_per_m2": 1.81, "asymmetry": 0.51, "Vzz_axis": "along a", "isotope": "43Ca", "quadrupole_coupling_size_MHz": 1.79, "highest_NQR_line_MHz": 0.372}, "Ca2": {"Vzz_1e21_V_per_m2": 2.52, "asymmetry": 0.37, "Vzz_axis": "at 85° to the line to its nearest atom, an H", "isotope": "43Ca", "quadrupole_coupling_size_MHz": 2.49, "highest_NQR_line_MHz": 0.526}, "Pb": {"Vzz_1e21_V_per_m2": -13.9, "asymmetry": 0.17}, "H": {"Vzz_1e21_V_per_m2": -0.041, "asymmetry": 0.11, "isotope": "2H", "quadrupole_coupling_size_MHz": 0.0029, "highest_NQR_line_MHz": 0.0022}}}, "structure": {"cell": {"a": 8.887, "b": 11.415, "c": 5.265}, "sites": [["Ca", "4c", 0, 0.1084, 0.25], ["Ca", "8g", 0.2033, 0.3893, 0.25], ["Pb", "4c", 0, 0.6929, 0.25], ["H", "8e", 0.1515, 0, 0]], "relaxed_in": "r²SCAN", "starting_structure": "a measured one from the Crystallography Open Database"}, "ground_state": {"method": "r²SCAN", "program": "dft", "energy_above_hull_meV_per_atom": 0, "magnetic_order": "none"}, "run_times": {"this_property": ["r²SCAN single point with electric field gradients (12 atoms, 175 k-points): 11 s on 4 vCPUs (AMD EPYC)."]}}